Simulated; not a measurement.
{"formula": "Hf4Ni2S", "space_group": "C2/m", "property": "Bader charges", "method": {"name": "r²SCAN, with Bader's analysis of the density", "program": "our DFT code", "known_error": "In our tests on over 100 crystals, our DFT code's and VASP's mean charges of an element differed by 0.01 e in the median, and by about 0.3 e at most, in perchlorates, where our DFT code's match a calculation with all the electrons."}, "notes": ["A Bader charge is not an oxidation state: in a salt it's usually smaller, and in an alloy it also counts how the atoms share the space.", "Our own script averages the atoms' charges, and gives any maximum of the density on a bond between two like atoms of a non-metal or metalloid to those atoms.", "Electrons between the atoms, as in an electride, count as an atom's unless the density has a maximum there.", "The values leave out spin–orbit coupling."], "values": {"mean_charges_e": {"Hf": 1.28, "Ni": -1.71, "S": -1.71}, "mean_basin_volumes_Å3": {"Hf": 16.2, "Ni": 19.5, "S": 19.6}}, "structure": {"cell": {"a": 11.384, "b": 3.421, "c": 7.753, "beta": 125.25}, "sites": [["Hf", "4i", 0.0934, 0, 0.3885], ["Hf", "4i", 0.3123, 0, 0.9019], ["Ni", "4i", 0.3834, 0, 0.3275], ["S", "2a", 0, 0, 0]], "relaxed_in": "r²SCAN", "starting_structure": "a calculated one from the Alexandria database"}, "ground_state": {"method": "r²SCAN", "program": "our DFT code", "energy_above_hull_meV_per_atom": 66, "magnetic_order": "none"}, "run_times": {"this_property": ["Our DFT code, r²SCAN single point with Bader charges (7 atoms, 756 k-points): 12 s on 16 vCPUs (AMD EPYC)."]}}